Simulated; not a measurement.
{"formula": "Ba3GaAlGe2", "space_group": "Imm2", "property": "Bader charges", "method": {"name": "r²SCAN, with Bader's analysis of the density", "program": "our DFT code", "known_error": "In our tests on over 100 crystals, our DFT code's and VASP's mean charges of an element differed by 0.01 e in the median, and by about 0.3 e at most, in perchlorates, where our DFT code's match a calculation with all the electrons."}, "notes": ["Sites are numbered by element in the order of the structure's list, and are given only where an element's atoms differ by 0.05 e or more.", "A Bader charge is not an oxidation state: in a salt it's usually smaller, and in an alloy it also counts how the atoms share the space.", "Our own script averages the atoms' charges, and gives any maximum of the density on a bond between two like atoms of a non-metal or metalloid to those atoms.", "Electrons between the atoms, as in an electride, count as an atom's unless the density has a maximum there."], "values": {"mean_charges_e": {"Ba": 1.17, "Ga": -0.89, "Al": 0.82, "Ge": -1.72}, "charges_of_unlike_sites_e": {"Ge1": -1.34, "Ge2": -2.09}, "mean_basin_volumes_Å3": {"Ba": 31.2, "Ga": 28.6, "Al": 18.3, "Ge": 40.4}}, "structure": {"cell": {"a": 4.34, "b": 5.131, "c": 19.885}, "sites": [["Ba", "2a", 0, 0, 0], ["Ba", "2a", 0, 0, 0.3659], ["Ba", "2b", 0, 0.5, 0.6796], ["Ga", "2b", 0, 0.5, 0.1189], ["Al", "2b", 0, 0.5, 0.2452], ["Ge", "2a", 0, 0, 0.5472], ["Ge", "2a", 0, 0, 0.8156]], "relaxed_in": "r²SCAN", "starting_structure": "a calculated one from the Open Quantum Materials Database"}, "ground_state": {"method": "r²SCAN", "program": "our DFT code", "energy_above_hull_meV_per_atom": 0, "magnetic_order": "none"}, "run_times": {"this_property": ["Our DFT code, r²SCAN single point with Bader charges (7 atoms, 480 k-points): 42 s on 4 vCPUs (AMD EPYC)."]}}